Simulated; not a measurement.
{"formula": "ScPdSb", "space_group": "F-43m", "property": "orbital make-up of the electronic states", "method": {"name": "r²SCAN, with Löwdin's projections of the states", "program": "our DFT code", "known_error": "In our tests on 61 crystals, our DFT code and VASP agreed within 0.05 eV on a centre and 1 point on a share nine times in ten, but another choice of orbitals often changes a share by 10 to 60% of itself, and typically moves a centre by 0.1 eV, or by 0.3 for an early metal's d and 0.7 for a metal's p."}, "notes": ["Our DFT code projects the states on free atoms' orbitals, made orthogonal by Löwdin's method, and our own script averages over energy, so counts and shares are approximate.", "A shell's centre is the mean energy of the middle 80% of its filled states, over all its element's atoms, and its marks are the means around their 10% and 90% points. Its count includes its share of the bonds, so a formally empty shell has one too.", "Energies are from the valence-band top, and states are counted down to −12 eV, or −17 for Sc 3d, Sb 5s and Sb 5p. A shell may have gaps between its marks, so its centre is a mean and needn't be a level. Weight in a distant band can pull a mark far out, and the centre too.", "The shares of the highest filled and the lowest empty state are means over any states that are degenerate with them. Those within 0.3 eV can differ, since a flatter band nearby can outweigh that state.", "The rest of the states lies in shells that aren't named, such as most elements' outer s, or in no orbital, as between the atoms. Most metals' empty p shells aren't projected on, so their neighbours' counts and shares take in part of that weight.", "The d shell of Sc is wide enough to take in part of the neighbours' states, so its weight in the filled states can be too high.", "These states are calculated without spin–orbit coupling, which would split Sb 5p."], "caution": "The crystal's structure or ground state is in some doubt; see the notes after the results.", "structure": {"cell": {"a": 6.342}, "sites": [["Sc", "4a", 0, 0, 0], ["Pd", "4c", 0.25, 0.25, 0.25], ["Sb", "4b", 0.5, 0.5, 0.5]], "relaxed_in": "r²SCAN", "starting_structure": "a calculated one from the Materials Project"}, "values": {"filled_shells": {"Sc 3d": {"electrons_per_atom": 1.8, "centre_eV": -2.58, "lower_mark_eV": -6.2, "upper_mark_eV": -0.8}, "Pd 4d": {"electrons_per_atom": 9.3, "centre_eV": -4.16, "lower_mark_eV": -5.2, "upper_mark_eV": -2.7}, "Sb 5s": {"electrons_per_atom": 1.6, "centre_eV": -10.24, "lower_mark_eV": -10.9, "upper_mark_eV": -6.0}, "Sb 5p": {"electrons_per_atom": 3.9, "centre_eV": -3.47, "lower_mark_eV": -5.6, "upper_mark_eV": -1.3}}, "shares_within_0.3_eV_of_the_valence_band_top_percent": {"Sc 3d": 69, "Sb 5p": 20, "Pd 4d": 4, "the rest": 7}, "shares_within_0.3_eV_of_the_conduction_band_bottom_percent": {"Sc 3d": 63, "Pd 4d": 15, "Sb 5p": 14, "the rest": 7}, "shares_of_the_highest_filled_state_percent": {"Sc 3d": 81, "Sb 5p": 11, "the rest": 8}, "shares_of_the_lowest_empty_state_percent": {"Sc 3d": 63, "Pd 4d": 17, "Sb 5p": 14, "the rest": 6}}, "ground_state": {"method": "r²SCAN", "program": "our DFT code", "energy_above_hull_meV_per_atom": 0, "magnetic_order": "none"}, "notes_on_the_results": {"notes": ["The remaining notes are on the crystal's structure and ground state.", "Without spin–orbit coupling, a narrow gap in r²SCAN of a compound of Sb, Te, Hg or Tl can be too wide as well as too narrow."]}, "run_times": {"this_property": ["Our DFT code, r²SCAN single point with density of states (3 atoms, 8×8×8 k-mesh, 15×15×15 k-mesh for the density of states): 13 s on 4 vCPUs (Intel Xeon)."]}}